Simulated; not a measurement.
{"formula": "VO2", "space_group": "P-1", "property": "magnetic ground state among collinear orders", "method": {"name": "r²SCAN+U (U = 1 eV on V)", "program": "dft", "known_error": "On oxides and halides with a U in our tests, it told rightly whether a magnet has a net moment or is an antiferromagnet in 158 of 184, missed measured ordered moments by 0.3 μB on average, and gave an order to 10 of 11 that really have none. Its competing phases and elements may have used one too. Put on one zero, their energies agreed within 0.13 meV per atom in nine of ten, but about one magnetic run in fifty ended in another state."}, "notes": ["The moments are spins alone, and a site's is that within a sphere whose radius is about 0.4 of its atom's shortest bond.", "A label such as V1 counts that element's sites, in the structure's order.", "In our tests on oxides, the gap in r²SCAN with a U missed measured ones by 0.5 eV on average, and was about as often too wide as too narrow."], "caution": "Some of these results are doubtful; see the notes after them.", "structure": {"cell": {"a": 4.871, "b": 5.202, "c": 5.893, "alpha": 90.4, "beta": 72.68, "gamma": 81.96}, "sites": [["V", "2i", 0.0187, 0.2447, 0.3624], ["V", "2i", 0.36, 0.1929, 0.7783], ["O", "2i", 0.2098, 0.3853, 0.5842], ["O", "2i", 0.2324, 0.9114, 0.7907], ["O", "2i", 0.2593, 0.8814, 0.3419], ["O", "2i", 0.2585, 0.3275, 0.0594]], "relaxed_in": "r²SCAN+U (U = 1 eV on V)", "starting_structure": "a calculated one from the Alexandria database"}, "values": {"magnetic_order": "antiferromagnetic", "kind_of_order_is_decided_in_this_method": true, "net_moment_μB_per_formula_unit": 0.0, "site_moments_μB": {"V1": [1.42, -1.42], "V2": [0.1, -0.1], "O2": [0.04, -0.04], "O4": [0.04, -0.04]}, "list_of_orders": [{"order": "the ground state's order (spins opposed in all of the V1–V1 pairs at 3.07 Å, all at 3.10 Å, none at 4.85 Å and none at 5.02 Å)", "energy_meV_per_magnetic_atom": -8.9}, {"order": "spins opposed in all of the V1–V1 pairs at 3.07 Å, all at 3.10 Å, all at 4.85 Å and none at 5.02 Å", "energy_meV_per_magnetic_atom": -7.1}, {"order": "spins opposed in all of the V1–V1 pairs at 3.07 Å, none at 3.10 Å, none at 4.85 Å and none at 5.02 Å", "energy_meV_per_magnetic_atom": -4.9}, {"order": "spins opposed in all of the V1–V1 pairs at 3.07 Å, all at 3.10 Å, none at 4.85 Å and all at 5.02 Å", "energy_meV_per_magnetic_atom": -3.1}, {"order": "parallel spins", "energy_meV_per_magnetic_atom": 0}]}, "ground_state": {"method": "r²SCAN+U", "program": "dft", "energy_above_hull_meV_per_atom": 30}, "notes_on_the_results": {"notes": ["By their coarse meshes of k-points, the list's energies can be several meV off.", "The crystal lies 30 meV per atom above another structure of this formula, one from our own calculations in space group P2_1/c.", "Another structure of this formula, a measured one (COD 3000344) in space group P2_1/c, lies 21 meV per atom below the crystal.", "Spins are opposed in all of the V1–V1 pairs at 3.03 Å and in all at 3.06 Å. The spins form (001) layers 1.6 to 4.1 Å apart, two up and two down.", "This is the lowest state found from 17 collinear starts. The list's distances and energies, per magnetic atom, are from rougher runs with fewer k-points, on the structure relaxed from parallel spins. With the two compared states relaxed and with the full k-points, this state lies 15.0 meV per magnetic atom below parallel spins. The list leaves out further states, from −2.9 up. The atoms that count as magnetic here are half of the V.", "The electrons with a U may settle in several states, and this is the lowest that a search found in this cell."]}}